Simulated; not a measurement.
{"property": "formation energy and charge levels of a defect in a 2D semiconductor or insulator", "host": "monolayer PtSe₂ (1T)", "formula": "PtSe2", "defect": "In on a site of Pt", "symbol": "In_Pt", "series": ["Atoms on a site of Pt, in monolayer PtSe₂, with what is put in changing", "Monolayers with In on the site of a cation, with the host changing"], "method": "Plane-wave PAW DFT in our DFT code, on a free-standing monolayer that repeats only in its plane, with no symmetry and no vibrations. r²SCAN+rVV10 made 51 rough relaxations in a cell of 36 sites at one k-point, from different sites, remade bonds, random moves and net spins, and from the lowest neutral shapes among 120 relaxations in a learned potential. The search had no starts from the learned potential PET-MAD. In 3,051 other cases its starts gave a neutral form over 0.1 eV (4% of a typical gap) below the other first starts' in 1.0%, and such a form of another defect in 2.4%. That test covered only neutral states. r²SCAN+rVV10 relaxed the lowest few at each charge in the main cell of 75 sites at Γ, and HSE06, which has no dispersion here, relaxed the lowest few of those, and each charge's shape at the next. r²SCAN+rVV10 also tried HSE06's lowest. rev-vdW-DF2 relaxed only r²SCAN+rVV10's lowest, or failing that HSE06's. Each of these three functionals has its own lattice, which is held. Forces were brought under 0.025 eV/Å. The charges from −2 to +2 were tried. The screened hybrid is a single point on HSE06's structure. It is r²SCAN with a share of exact exchange that follows the sheet's calculated screening, from 6% at short range to 100% at long range. Spin–orbit coupling is only in the values that name it, which are single points with any moment along the normal. Each listed charge's lowest state in the main cell was tested by our DFT code's search for lower electronic states. A charged cell is corrected to a lone defect by our own form of the dielectric-slab correction (after Komsa and others, Phys. Rev. X 4, 031044), with r²SCAN+rVV10's static polarisabilities and the far atoms' potentials.", "lab_check_and_known_error": "This kind missed its lab check for levels, sites and ionisation energies, and passed it for the type of doping. The levels were measured by tunnelling in Mo and W dichalcogenides on substrates, while these sheets are free, and are themselves uncertain by 0.1 to 0.35 eV. With spin–orbit shifts added, HSE06's one-electron levels missed 21 measured depths by 0.30 eV on average (14% of the gap, against a mark of 10%), mostly by being shallower, and ordered 87% of clearly different pairs rightly. Its charge transition levels missed 12 by 0.29 eV (15%), the screened hybrid's by 0.27 (14%), and both ordered only 55% rightly. HSE06 had the measured type of doping in 24 of 26 cases, and the site, shape or spin in 10 of 14, some of them measured on thicker crystals, and two hosts' ionisation energies missed by 3% on average. Before doubtful measurements were set aside those were 25 of 29, 10 of 15 and, for three hosts, 6%. No formation energy was checked against a measurement. In r²SCAN+rVV10, and mostly in Mo and W dichalcogenides, a cell about twice as large moved formation energies and levels by 0.02 eV on average (under 1% of the mean energy or gap), though a shallow carrier's can move by 0.2. In that functional VASP repeated 49 formation energies to 0.02 eV on average (0.7% of their mean size), and 99 levels to under 0.01 eV (0.3% of the gap). In 59 cases from across this kind, a search with three times the starts found an HSE06 state that was over 0.1 eV lower (4% of a typical gap) at 10 of 195 charges, by up to 0.85 eV, though at none in a Mo or W dichalcogenide.", "definitions": "A defect counts as named while its guests stay near their sites and no other atom leaves its own by most of a bond. Other defects of the same atoms, such as swaps, weren't searched in full. Charge transition levels are thermodynamic, between the lowest shapes and spins found at each charge, and include the weakly screened energy of charging a sheet in vacuum. Of the band gaps, only the screened hybrid's and G₀W₀'s have that energy too, so a level just beyond another method's edge (a negative depth) can be inside a free sheet's gap. The screened hybrid's depths can be a few tenths of an eV too large, as its gap is mostly wider than G₀W₀'s and lacks spin–orbit coupling. A substrate or a dielectric would narrow the gap, and make donors and acceptors shallower. A carrier spreads over the cell if its mean weight on the outer half of the atoms is over 60% of that on all. A charge that is only such a carrier isn't counted, and a method that doesn't hold a charge has no value for its levels. A defect that is positive at mid-gap acts as a donor, and one that is negative as an acceptor, while a neutral one may still be a deep trap. There two charges are given where a level lies within 0.1 eV, and a neutral defect's spread carrier counts as given up. The screening length is 2π times the in-plane polarisability. One-electron levels are Kohn–Sham eigenvalues above that method's valence band, aligned by the far atoms with no charge correction. They're among the ten bands on either side of the last filled one, less those that spread over the cell. Without spin or spin–orbit coupling each holds two electrons. HSE06's solid reservoirs have r²SCAN+rVV10's cells, which are scaled to its own minimum unless they hold layers, chains or molecules. In a limit that is rich in one of the host's elements, the monolayer sets the other's, and no further compound is considered. A method in which the monolayer is unstable against its elements has no such limits. Heights count from the bent sheet, and nearest atoms are in Å from the defect's middle, with z along the normal. Moments are Hirshfeld's. A small v is a vacancy.", "notes": ["HSE06 suits metals poorly, so its formation energies that rest on metallic Pt are less sure, though the levels don't rest on that. In HSE06, r²SCAN+rVV10 and rev-vdW-DF2 that metal has a cohesion of about 4.9, 6.1 and 5.9 eV an atom.", "In_Pt(+1) ended with other moments in r²SCAN+rVV10 with spin–orbit coupling than it started with.", "In_Pt(0) has its In 0.01 Å from the site in r²SCAN+rVV10, from which rev-vdW-DF2 starts, against HSE06's 0.20.", "At the charge +2, HSE06 didn't hold a further hole at the defect.", "At the charge -2, r²SCAN+rVV10 didn't hold a further electron at the defect.", "In the screened hybrid the charge +1 is stable over less than 0.15 eV, which is within the method's error."], "host_values": {"lattice_constants_Å": {"HSE06": [3.692], "r²SCAN+rVV10": [3.684], "rev-vdW-DF2": [3.719]}, "bonds_in_HSE06_Å": {"Pt–Se": [2.5]}, "band_gap_eV": {"HSE06": 1.98, "screened hybrid": 2.47, "r²SCAN+rVV10": 1.57, "rev-vdW-DF2": 1.3, "r²SCAN+rVV10 with spin–orbit coupling": 1.4, "G₀W₀ from r²SCAN, on HSE06's structure": 2.35}, "valence_band_from_the_vacuum_eV": {"HSE06": -6.13, "screened hybrid": -6.44, "r²SCAN+rVV10": -5.95, "rev-vdW-DF2": -5.86, "r²SCAN+rVV10 with spin–orbit coupling": -5.75}, "static_screening_length_in_r²SCAN+rVV10_Å": 45.9, "formation_energy_eV_per_formula_unit": {"HSE06": -1.55, "r²SCAN+rVV10": -1.06, "rev-vdW-DF2": -0.88}}, "formation_energy_when_neutral_eV": {"caution": "Some of these results are doubtful; see the notes after them.", "from solid In (I4/mmm) and fcc Pt": {"HSE06": 0.89, "r²SCAN+rVV10": 0.32, "rev-vdW-DF2": 0.44}, "on the two limits": "They are lower bounds, since a guest's own compounds with the host's elements may form first, which can raise them by several eV.", "Pt-rich, with In from solid In (I4/mmm)": {"HSE06": 0.89, "r²SCAN+rVV10": 0.32, "rev-vdW-DF2": 0.44}, "Se-rich, with In from solid In (I4/mmm)": {"HSE06": -0.66, "r²SCAN+rVV10": -0.75, "rev-vdW-DF2": -0.44}, "notes_on_the_results": {"caution": ["The defect overlaps its images, so this value depends on the cell's size. In r²SCAN+rVV10 it moves by +0.20 eV from Γ to the zone's boundary."]}}, "charge_with_the_Fermi_level_at_mid_gap": {"HSE06": "-1", "screened hybrid": "-1", "r²SCAN+rVV10": "-1", "rev-vdW-DF2": "-1"}, "charges_stable_within_the_gap": {"HSE06": [0, -1], "screened hybrid": [1, 0, -1]}, "charge_transition_levels": [{"transition": "(+1/0)", "from_the_vacuum_eV": {"HSE06": -6.3, "screened hybrid": -6.29, "r²SCAN+rVV10": -6.19, "rev-vdW-DF2": -6.12, "r²SCAN+rVV10 with spin–orbit coupling": -6.03}, "above_the_valence_band_eV": {"HSE06": -0.17, "screened hybrid": 0.15, "r²SCAN+rVV10": -0.24, "rev-vdW-DF2": -0.25, "r²SCAN+rVV10 with spin–orbit coupling": -0.28}, "below_the_conduction_band_eV": {"HSE06": 2.15, "screened hybrid": 2.33, "r²SCAN+rVV10": 1.82, "rev-vdW-DF2": 1.56, "r²SCAN+rVV10 with spin–orbit coupling": 1.68}}, {"transition": "(0/-1)", "from_the_vacuum_eV": {"HSE06": -5.61, "screened hybrid": -5.57, "r²SCAN+rVV10": -5.46, "rev-vdW-DF2": -5.39, "r²SCAN+rVV10 with spin–orbit coupling": -5.33}, "above_the_valence_band_eV": {"HSE06": 0.53, "screened hybrid": 0.87, "r²SCAN+rVV10": 0.49, "rev-vdW-DF2": 0.48, "r²SCAN+rVV10 with spin–orbit coupling": 0.42}, "below_the_conduction_band_eV": {"HSE06": 1.45, "screened hybrid": 1.6, "r²SCAN+rVV10": 1.08, "rev-vdW-DF2": 0.83, "r²SCAN+rVV10 with spin–orbit coupling": 0.98}}], "agreement_of_the_methods": "HSE06, r²SCAN+rVV10 and rev-vdW-DF2 agree on the sign of the formation energy from the elements, and span 0.57 eV, or 64% of the largest. HSE06, screened hybrid, r²SCAN+rVV10 and rev-vdW-DF2 agree on its charge at mid-gap. From the vacuum, the 4 functionals' (+1/0) levels span 0.18 eV, or 9% of HSE06's gap. From the vacuum, the 4 functionals' (0/-1) levels span 0.22 eV, or 11% of HSE06's gap.", "states": [{"charge": 1, "method": "HSE06", "net_spin_μB": 2, "structure": "One In lies 0.45 Å along the normal from a site of Pt, with 6 Se at 2.64 (×3) and 2.89 (×3) Å.", "largest_moments_μB": ["Se 0.33", "Se 0.33", "Se 0.33", "Se 0.06", "Se 0.06", "Se 0.06"], "Bader_charges_e": ["In +1.15"], "one_electron_levels_in_the_gap_eV": {"HSE06": ["0.37 (×2): down, empty, 83% on Se, 14% on Pt"], "r²SCAN+rVV10 with spin–orbit coupling": ["0.07 (×2): empty"]}, "charge_correction_eV": 0.71, "nearest_atoms": ["In 0.00 0.00 -0.55", "Se 1.95 -1.13 1.26", "Se -1.95 -1.13 1.26", "Se 0.00 2.25 1.26", "Se 2.10 1.21 -1.60", "Se 0.00 -2.43 -1.60", "Se -2.10 1.21 -1.60", "Pt -1.86 3.20 -0.09", "Pt 1.84 -3.21 -0.09", "Pt 3.70 0.01 -0.09", "Pt 1.86 3.20 -0.09", "Pt -1.84 -3.21 -0.09", "Pt -3.70 0.01 -0.09"]}, {"charge": 0, "method": "HSE06", "net_spin_μB": 1, "structure": "One In lies 0.19 Å along the normal and 0.07 Å sideways from a site of Pt, with 6 Se at 2.67, 2.69 (×2), 2.73 (×2) and 2.94 Å.", "largest_moments_μB": ["Se 0.34", "Se 0.05", "Se 0.05"], "Bader_charges_e": ["In +1.19"], "one_electron_levels_in_the_gap_eV": {"HSE06": ["0.39: down, empty, 83% on Se, 14% on Pt"], "r²SCAN+rVV10 with spin–orbit coupling": ["0.06: filled", "0.12: empty"]}, "nearest_atoms": ["In 0.00 0.00 -0.24", "Se 0.08 2.24 1.32", "Se -1.90 -1.19 1.32", "Se -2.02 1.17 -1.53", "Se 2.11 1.14 -1.47", "Se 0.07 -2.40 -1.47", "Se 2.12 -1.22 1.40", "Pt -1.79 3.18 -0.06", "Pt -3.65 -0.04 -0.06", "Pt 3.77 -0.03 -0.01", "Pt 1.91 -3.25 -0.01", "Pt 1.93 3.18 -0.05", "Pt -1.79 -3.26 -0.05"]}, {"charge": -1, "method": "HSE06", "net_spin_μB": 0, "structure": "One In lies on a site of Pt, with 6 Se at 2.72 Å.", "Bader_charges_e": ["In +1.22"], "one_electron_levels_in_the_gap_eV": {"HSE06": [], "r²SCAN+rVV10 with spin–orbit coupling": ["0.12 (×2): filled"]}, "charge_correction_eV": 0.76, "nearest_atoms": ["In 0.00 0.00 0.00", "Se 0.00 2.33 1.40", "Se 2.02 -1.16 1.40", "Se -2.02 -1.17 1.40", "Se 0.00 -2.33 -1.40", "Se 2.02 1.17 -1.40", "Se -2.02 1.17 -1.40", "Pt 1.86 -3.22 0.00", "Pt 3.72 0.00 0.00", "Pt -1.86 -3.22 0.00", "Pt -3.72 0.00 0.00", "Pt -1.86 3.22 0.00", "Pt 1.86 3.22 0.00"]}], "run_times": ["r²SCAN+rVV10 single point in our DFT code (36 atoms): 16 s on 4 vCPUs (AMD EPYC).", "r²SCAN+rVV10 rough relaxations of the search, up to eight in turn, in our DFT code, 13 runs (36 atoms): 32 to 1,065 s each on 4 vCPUs (AMD EPYC 9755).", "relaxations with a learned potential, and not DFT (36 atoms): 2 s on one shared H100.", "r²SCAN+rVV10 single point in our DFT code, 5 runs (75 atoms): 33 to 152 s each on 16 vCPUs (AMD EPYC, AMD EPYC 9755, Intel Xeon 6975P-C).", "r²SCAN+rVV10 relaxation in our DFT code, 6 runs (75 atoms): 92 to 226 s each on 16 vCPUs (AMD EPYC 9755, Intel Xeon 6975P-C).", "HSE06 single point in our DFT code (75 atoms): 15 s on one H200.", "HSE06 relaxation in our DFT code, 9 runs (75 atoms): 11 to 27 s each on one H100.", "HSE06 search for a lower electronic state in our DFT code, 3 runs (75 atoms): 25 to 33 s each on one H100.", "r²SCAN+rVV10 search for a lower electronic state in our DFT code, 4 runs (75 atoms): 258 to 754 s each on 16 vCPUs (AMD EPYC 9755, Intel Xeon 6975P-C).", "screened hybrid single point in our DFT code (75 atoms): 23 s on one H200.", "screened hybrid single point with a search for a lower electronic state in our DFT code, 3 runs (75 atoms): 38 to 95 s each on one H100.", "rev-vdW-DF2 single point in our DFT code (75 atoms): 21 s on 16 vCPUs (AMD EPYC).", "rev-vdW-DF2 relaxation with a search for a lower electronic state in our DFT code, 3 runs (75 atoms): 76 to 173 s each on 16 vCPUs (AMD EPYC 9755, Intel Xeon 6975P-C).", "r²SCAN+rVV10 spin–orbit single point in our DFT code (75 atoms): 12 s on one H100.", "r²SCAN+rVV10 spin–orbit single point with a search for a lower electronic state in our DFT code, 3 runs (75 atoms): 27 to 96 s each on one H100."]}